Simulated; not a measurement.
{"material": "amorphous Si₀.₇Lu₀.₃O₁.₈₅ on 4H-SiC", "family": "amorphous insulators on GaN and silicon carbide", "design": {"channel": "4H-SiC", "host": "Si", "guest": "Lu", "share": 0.3, "nitrogen": 0}, "what": "one cell of amorphous Si₀.₇Lu₀.₃O₁.₈₅", "formula": "Lu12O74Si28", "method": "Quenched from the melt with the learned potential PET-MAD, which also gave the vibrations, and relaxed with its cell in r²SCAN (our DFT code). The gap with vibrations is from one snapshot, so its difference from the gap at rest is noisy. A gap is at Γ. It passes over one filled level for every 20 anions, and up to as many empty ones that are spread over fewer than ten atoms. The optical permittivity is from r²SCAN in VASP.", "check_against_measurements": {"summary": "Barriers for holes were compared with 18 photoemission values from three groups, mostly of simple oxides on GaN. A change of insulator within one group's values was 0.63 eV off, against 1.03 eV for predicting no change, but among the metal oxides alone it was hardly better than predicting no change. Barriers for electrons failed the same check (1.6 eV off, no better than no change), and oxynitrides, the interface's own dipole and the other properties are unchecked.", "properties": {"barrier for holes": {"bar": "missed, with an error in a change of 0.63 eV, where 0.5 was allowed and predicting no change gives 1.03", "least_change_taken_as_resolved": "0.65 eV"}}, "failed": {"barrier for electrons": "an error in a change of 1.63 eV, against a bar of 0.50 and 1.60 for predicting no change"}}, "known_limit": "Against 12 measured cases on GaN and SiC, ten of this method's conduction edges were within about 0.8 eV, as often high as low. MgO's was about 3 eV too low, and that of an oxide of Al and Ti 1.5 eV too high. So a change in the barrier for electrons between insulators was no better than predicting none.", "caveats": ["By our own rule, a cell is partly crystallised if its cations' strongest Bragg peak is over half a perfect crystal's. Glassy ones have 0.15 to 0.4 of it, and some lie between.", "The hybrid's gaps of these glasses can miss those of real films by about 2 eV either way. Silica's is 9.9 eV against a measured 8.9 (Afanas'ev and Stesmans, 2000), and MgO's barriers on GaN are 2.3 eV for holes and 0.1 for electrons, against a measured 1.2 and 2.8 (Supardan and colleagues, 2019)."], "quench_ps": 13.8, "partly_crystallised": false, "density_g_cm3": 4.304, "optical_permittivity_zz": 2.603, "gap_ev": {"r2scan": 5.101, "hse06": 6.247, "dielectric_dependent_pbe0": 8.346, "dielectric_dependent_pbe0_with_vibrations": 8.23}, "cations": {"Lu": {"anions_around": 6.167, "median_bond_angstrom": 2.237}, "Si": {"anions_around": 4.071, "median_bond_angstrom": 1.624}}, "largest_force_left_ev_angstrom": 0.017, "structure_from_learned_potential": {"lattice_angstrom": [[11.647, 0.0, 0.0], [0.0, 11.647, 0.0], [0.0, 0.0, 11.647]], "sites_fractional": [["O", 0.9607, 0.5675, 0.3166], ["O", 0.2778, 0.8296, 0.8539], ["O", 0.466, 0.3394, 0.1802], ["O", 0.5748, 0.9017, 0.4451], ["Si", 0.3106, 0.9497, 0.9132], ["Si", 0.8182, 0.0736, 0.4381], ["Lu", 0.8675, 0.4813, 0.6998], ["Si", 0.5824, 0.4123, 0.1534], ["O", 0.9076, 0.3003, 0.0652], ["O", 0.091, 0.6547, 0.5382], ["O", 0.355, 0.0386, 0.8093], ["Si", 0.0993, 0.7847, 0.1908], ["O", 0.3793, 0.7886, 0.4175], ["O", 0.163, 0.4453, 0.4686], ["O", 0.2717, 0.9504, 0.6167], ["Si", 0.2095, 0.4206, 0.7545], ["Lu", 0.4389, 0.5304, 0.9274], ["O", 0.1962, 0.015, 0.9631], ["O", 0.1163, 0.1517, 0.3518], ["Lu", 0.1567, 0.634, 0.9463], ["O", 0.254, 0.2622, 0.1891], ["Si", 0.7845, 0.2494, 0.0962], ["O", 0.1029, 0.9091, 0.1329], ["Si", 0.5701, 0.4208, 0.6807], ["O", 0.1981, 0.5224, 0.1985], ["O", 0.787, 0.1275, 0.1617], ["Si", 0.088, 0.018, 0.0499], ["O", 0.7382, 0.2121, 0.9665], ["O", 0.5467, 0.2942, 0.6222], ["O", 0.3168, 0.6499, 0.6336], ["O", 0.8677, 0.8618, 0.7635], ["O", 0.2115, 0.9295, 0.3631], ["O", 0.8455, 0.4099, 0.8742], ["Si", 0.3767, 0.0224, 0.6706], ["O", 0.405, 0.604, 0.2602], ["O", 0.0231, 0.1089, 0.7621], ["O", 0.0189, 0.7859, 0.3007], ["O", 0.8452, 0.2061, 0.4196], ["O", 0.1011, 0.2001, 0.5686], ["Si", 0.3111, 0.8533, 0.3159], ["Si", 0.0782, 0.515, 0.5504], ["Si", 0.6937, 0.112, 0.8769], ["O", 0.3683, 0.2792, 0.9841], ["Si", 0.5875, 0.0104, 0.5286], ["O", 0.6033, 0.5022, 0.2586], ["O", 0.6931, 0.3287, 0.1587], ["O", 0.7872, 0.1339, 0.7762], ["O", 0.5181, 0.7425, 0.5919], ["Si", 0.4616, 0.2258, 0.5346], ["O", 0.5742, 0.6848, 0.3796], ["Si", 0.3751, 0.2529, 0.1205], ["Si", 0.8937, 0.5136, 0.952], ["Si", 0.7301, 0.0079, 0.1982], ["O", 0.3123, 0.3869, 0.6697], ["O", 0.1079, 0.4949, 0.6895], ["O", 0.9611, 0.0115, 0.9839], ["O", 0.0702, 0.6876, 0.0999], ["Si", 0.4528, 0.645, 0.6674], ["Lu", 0.7552, 0.7062, 0.0995], ["O", 0.5827, 0.7035, 0.1466], ["Si", 0.9201, 0.7424, 0.814], ["Si", 0.8464, 0.929, 0.9902], ["O", 0.2556, 0.4954, 0.8618], ["Lu", 0.0204, 0.487, 0.17], ["O", 0.3758, 0.1583, 0.6304], ["O", 0.5313, 0.1236, 0.4702], ["O", 0.4827, 0.6471, 0.7997], ["Si", 0.0636, 0.2262, 0.6988], ["O", 0.8888, 0.7378, 0.4657], ["O", 0.0462, 0.3254, 0.254], ["O", 0.8643, 0.6156, 0.8569], ["Si", 0.9804, 0.7397, 0.5671], ["Lu", 0.2032, 0.7868, 0.6902], ["O", 0.8715, 0.7955, 0.9602], ["O", 0.8016, 0.9097, 0.1243], ["Lu", 0.9091, 0.2416, 0.8816], ["O", 0.0855, 0.1346, 0.1221], ["O", 0.0321, 0.5005, 0.97], ["O", 0.4013, 0.9118, 0.2302], ["O", 0.7602, 0.0005, 0.3333], ["Si", 0.5133, 0.7785, 0.4586], ["Lu", 0.3374, 0.4619, 0.5078], ["Si", 0.5458, 0.6288, 0.255], ["Lu", 0.8869, 0.0115, 0.6803], ["Lu", 0.4257, 0.2394, 0.8195], ["Si", 0.1295, 0.2153, 0.2286], ["O", 0.9499, 0.3069, 0.7072], ["O", 0.3982, 0.3088, 0.4494], ["O", 0.5632, 0.1316, 0.8506], ["O", 0.7345, 0.9881, 0.9313], ["Lu", 0.0031, 0.2974, 0.4328], ["O", 0.5688, 0.4815, 0.0365], ["O", 0.063, 0.7389, 0.8259], ["Si", 0.4597, 0.9927, 0.1336], ["O", 0.9182, 0.6759, 0.6748], ["O", 0.5127, 0.402, 0.8066], ["O", 0.5086, 0.9824, 0.6422], ["O", 0.8017, 0.7205, 0.2622], ["O", 0.5976, 0.9901, 0.1594], ["Lu", 0.1218, 0.0212, 0.4854], ["O", 0.3217, 0.6338, 0.0444], ["O", 0.8432, 0.5465, 0.0758], ["O", 0.2396, 0.7516, 0.232], ["O", 0.1555, 0.292, 0.787], ["Si", 0.9136, 0.6952, 0.3341], ["O", 0.4128, 0.9453, 0.0094], ["O", 0.4191, 0.1227, 0.1449], ["Si", 0.2934, 0.6153, 0.1791], ["O", 0.9331, 0.0174, 0.4954], ["O", 0.7248, 0.0391, 0.5481], ["O", 0.4946, 0.5194, 0.6078], ["O", 0.9529, 0.4594, 0.5326], ["O", 0.0498, 0.8575, 0.5987], ["O", 0.6991, 0.4575, 0.6716]]}, "structure_after_r2scan": {"lattice_angstrom": [[11.327, -0.046, -0.102], [-0.046, 11.995, -0.56], [-0.102, -0.56, 11.585]], "sites_fractional": [["O", 0.9414, 0.5798, 0.3074], ["O", 0.3048, 0.8528, 0.8463], ["O", 0.4531, 0.3279, 0.2197], ["O", 0.5842, 0.8886, 0.4501], ["Si", 0.3216, 0.9691, 0.9222], ["Si", 0.8255, 0.0647, 0.4487], ["Lu", 0.8662, 0.4778, 0.6957], ["Si", 0.5579, 0.3843, 0.1485], ["O", 0.8981, 0.3168, 0.0796], ["O", 0.0819, 0.6604, 0.5541], ["O", 0.3612, 0.0595, 0.8294], ["Si", 0.0931, 0.7967, 0.1815], ["O", 0.3803, 0.784, 0.4115], ["O", 0.1794, 0.4673, 0.4598], ["O", 0.2724, 0.9719, 0.6256], ["Si", 0.2304, 0.4278, 0.7376], ["Lu", 0.4582, 0.5542, 0.9251], ["O", 0.1966, 0.0122, 0.976], ["O", 0.0931, 0.15, 0.3532], ["Lu", 0.1415, 0.6147, 0.9299], ["O", 0.2388, 0.2678, 0.2239], ["Si", 0.7857, 0.2419, 0.1072], ["O", 0.0988, 0.9238, 0.1484], ["Si", 0.5577, 0.425, 0.6604], ["O", 0.1762, 0.5345, 0.182], ["O", 0.8059, 0.1321, 0.1747], ["Si", 0.0828, 0.0164, 0.057], ["O", 0.7547, 0.1936, 0.9739], ["O", 0.5324, 0.3156, 0.566], ["O", 0.3213, 0.6746, 0.6472], ["O", 0.8942, 0.8848, 0.8052], ["O", 0.2306, 0.9412, 0.3617], ["O", 0.8244, 0.4151, 0.8705], ["Si", 0.3855, 0.0354, 0.6905], ["O", 0.3948, 0.5987, 0.2382], ["O", 0.0378, 0.1319, 0.7697], ["O", 0.017, 0.789, 0.2949], ["O", 0.8319, 0.197, 0.4461], ["O", 0.1108, 0.2123, 0.5727], ["Si", 0.3208, 0.8522, 0.3126], ["Si", 0.0911, 0.5241, 0.5518], ["Si", 0.7001, 0.1045, 0.8703], ["O", 0.3591, 0.2248, 0.0253], ["Si", 0.5929, 0.9981, 0.5397], ["O", 0.5966, 0.4964, 0.2291], ["O", 0.6718, 0.3052, 0.1565], ["O", 0.8008, 0.1275, 0.7774], ["O", 0.5318, 0.7264, 0.5741], ["Si", 0.4516, 0.2041, 0.5356], ["O", 0.5766, 0.6888, 0.3445], ["Si", 0.3614, 0.2304, 0.1627], ["Si", 0.8937, 0.5138, 0.9485], ["Si", 0.7462, 0.0122, 0.1945], ["O", 0.3125, 0.3892, 0.6349], ["O", 0.1207, 0.504, 0.6911], ["O", 0.959, 0.9995, 0.9847], ["O", 0.0651, 0.7095, 0.0736], ["Si", 0.4591, 0.6479, 0.6579], ["Lu", 0.7477, 0.7211, 0.0911], ["O", 0.5675, 0.6618, 0.1007], ["Si", 0.9295, 0.7445, 0.8185], ["Si", 0.8423, 0.9186, 0.9513], ["O", 0.2835, 0.5003, 0.851], ["Lu", 0.0018, 0.4697, 0.1758], ["O", 0.398, 0.166, 0.6587], ["O", 0.535, 0.103, 0.483], ["O", 0.5093, 0.6457, 0.788], ["Si", 0.077, 0.2402, 0.7054], ["O", 0.884, 0.7466, 0.4656], ["O", 0.0249, 0.3247, 0.2749], ["O", 0.9165, 0.6022, 0.8495], ["Si", 0.9692, 0.7447, 0.5755], ["Lu", 0.2087, 0.8056, 0.6956], ["O", 0.8484, 0.7769, 0.9434], ["O", 0.7953, 0.9139, 0.0987], ["Lu", 0.9083, 0.2584, 0.8845], ["O", 0.0736, 0.1407, 0.1224], ["O", 0.0284, 0.4757, 0.9777], ["O", 0.4205, 0.894, 0.2287], ["O", 0.7825, 0.9952, 0.3277], ["Si", 0.5192, 0.7687, 0.4474], ["Lu", 0.3516, 0.4094, 0.4665], ["Si", 0.5369, 0.6172, 0.2255], ["Lu", 0.9149, 0.0078, 0.6861], ["Lu", 0.4391, 0.259, 0.8723], ["Si", 0.1089, 0.217, 0.2408], ["O", 0.958, 0.3166, 0.7109], ["O", 0.3512, 0.2336, 0.4469], ["O", 0.5732, 0.1474, 0.8446], ["O", 0.7202, 0.9805, 0.9113], ["Lu", 0.9874, 0.2894, 0.4515], ["O", 0.5144, 0.4062, 0.0185], ["O", 0.0756, 0.7449, 0.8237], ["Si", 0.4625, 0.9968, 0.1565], ["O", 0.8911, 0.6975, 0.6798], ["O", 0.507, 0.4063, 0.7875], ["O", 0.5143, 0.9794, 0.6541], ["O", 0.792, 0.741, 0.2573], ["O", 0.6043, 0.0104, 0.1736], ["Lu", 0.1426, 0.0431, 0.4827], ["O", 0.3087, 0.6363, 0.0325], ["O", 0.8342, 0.5643, 0.0647], ["O", 0.2357, 0.7572, 0.2239], ["O", 0.1781, 0.3112, 0.785], ["Si", 0.9055, 0.7079, 0.3282], ["O", 0.4242, 0.9669, 0.0218], ["O", 0.3991, 0.1101, 0.206], ["Si", 0.2767, 0.6215, 0.1652], ["O", 0.9511, 0.024, 0.5017], ["O", 0.7366, 0.0237, 0.5549], ["O", 0.4835, 0.5199, 0.5901], ["O", 0.9623, 0.4625, 0.5327], ["O", 0.0351, 0.8623, 0.6183], ["O", 0.6937, 0.4567, 0.6579]]}, "run_times": ["r²SCAN and HSE06 on the channel's crystal in our DFT code (8 atoms): 8 s on 16 vCPUs (Intel Xeon).", "melt, quench and vibrations of the glass with PET-MAD, 6 runs (114 atoms): 1,814 to 2,369 s each on 4 vCPUs (AMD EPYC).", "r²SCAN relaxation of the glass in our DFT code, 6 runs (114 atoms): 344 to 899 s each on 16 vCPUs (Intel Xeon).", "levels of the glass in our DFT code, once with HSE06 and twice with dielectric-dependent PBE0, 6 runs (114 atoms): 477 to 920 s each on 16 vCPUs (Intel Xeon).", "melt and quench of the insulator on the channel with PET-MAD, 10 runs (277 atoms): 853 to 2,072 s each on 16 vCPUs (AMD EPYC, Intel Xeon).", "r²SCAN relaxation of the stack in our DFT code, 10 runs (373 atoms): 200 to 571 s each on 16 vCPUs (Intel Xeon)."]}